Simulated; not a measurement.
{"formula": "Ta6CrGa2", "space_group": "P-62m", "property": "electric field gradients and quadrupole couplings", "method": {"name": "r²SCAN", "program": "dft", "known_error": "In our tests on 74 crystals, 83 quadrupole couplings of various elements lay typically 10% from the measured ones, and within 25% four times in five, though small ones can be far off."}, "notes": ["The gradients are for atoms at rest. Vzz is the tensor's principal value of largest size. A coupling is the size of eQVzz/h, for the isotope's tabulated quadrupole moment Q (Stone, IAEA, INDC(NDS)-0833, 2021). A site's number counts its element's sites in the structure's order.", "Spin–orbit coupling is left out, which can move the gradients at and beside Ta. In our tests it moved some heavy elements' by next to nothing, and Bi's in Bi₂Se₃ by over half.", "The remaining notes are on the crystal's structure and ground state.", "r²SCAN puts the magnetic metals Cr, Fe and Co too low in energy beside many of their compounds, so one that has been made can seem unstable, most of all where that element is among its competing phases."], "caution": "Some of these results are doubtful; see the notes after them.", "values": {"sites": {"Ta1": {"Vzz_1e21_V_per_m2": 25.0, "asymmetry": 0.29, "isotope": "181Ta", "quadrupole_coupling_size_MHz": 1919, "highest_NQR_line_MHz": 408}, "Ta2": {"Vzz_1e21_V_per_m2": -12.9, "asymmetry": 0.13, "isotope": "181Ta", "quadrupole_coupling_size_MHz": 992, "highest_NQR_line_MHz": 212}, "Cr": {"Vzz_1e21_V_per_m2": 5.44, "asymmetry": 0.0, "isotope": "53Cr", "quadrupole_coupling_size_MHz": 19.7, "highest_NQR_line_MHz": 9.86}, "Ga": {"Vzz_1e21_V_per_m2": 7.52, "asymmetry": 0.0, "Vzz_axis": "along c", "isotope": "69Ga", "quadrupole_coupling_size_MHz": 31.1, "highest_NQR_line_MHz": 15.5}}}, "structure": {"cell": {"a": 7.345, "c": 3.214}, "sites": [["Ta", "3f", 0.3994, 0, 0], ["Ta", "3g", 0.7414, 0, 0.5], ["Cr", "1a", 0, 0, 0], ["Ga", "2d", "1/3", "2/3", 0.5]], "relaxed_in": "r²SCAN", "starting_structure": "a calculated one from the Alexandria database"}, "ground_state": {"method": "r²SCAN", "program": "dft", "energy_above_hull_meV_per_atom": 98, "magnetic_order": "none"}, "notes_on_the_results": {"notes": ["By Löwdin's projections, Ga's p orbital along the axis of Vzz holds 0.78 electrons, and the two across it 0.95 each on average. These counts move charge from anions to cations, so they compare only between sites with like neighbours, and to about 0.03 electron. In our tests an imbalance of under 0.2 electron followed the gradient poorly.", "At Ta1, Ta2 and Cr, a coarser mesh of k-points may change the gradient by up to a quarter, or by 0.04 × 10²¹ V/m² where it is small."]}, "run_times": {"this_property": ["r²SCAN single point with electric field gradients (9 atoms, 3,025 k-points): 14 s on 16 vCPUs (AMD EPYC).", "r²SCAN single point with electric field gradients (9 atoms, 1,620 k-points): 46 s on 4 vCPUs (Intel Xeon).", "r²SCAN single point (9 atoms, 735 k-points): 32 s on 4 vCPUs (Intel Xeon).", "Together these used 8.9 vCPU-minutes."]}}